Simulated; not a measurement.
{"material": "amorphous Ta₆₄Si₃₆ oxide", "nominal_atomic_percent": {"O": 69.88, "Si": 10.84, "Ta": 19.28}, "how_its_cells_were_made": "The learned potential PET-MAD-S 1.6 cooled 6 melts of about 102 atoms (starting temperature 4300 to 4500 K) at 95 to 99 K/ps, with its pressure corrected to DFT's, to 45% of their starting temperature, and then to 300 K in a few ps. VASP, in r²SCAN+rVV10 without spin, then relaxed each glass's atoms and volume at 0 K. Springs kept the hot anions from pairing. So fast a quench leaves more disorder than a real glass has, and the composition may really crystallise or unmix.", "cell": "Number 1 of 6. One cell's values scatter about the glass's.", "atoms_in_the_cell": {"O": 72, "Si": 11, "Ta": 20}, "structure": {"method": "A learned potential's quench, last relaxed in r²SCAN+rVV10 by our DFT code.", "cubic_cell_side_angstrom": 11.508, "positions_angstrom": {"O": [[0.72, 8.84, 9.3], [6.66, 8.39, 3.69], [5.43, 1.65, 10.71], [4.45, 3.38, 4.2], [5.22, 3.74, 8.99], [2.96, 0.66, 4.39], [9.74, 5.67, 6.21], [1.31, 3.28, 8.2], [2.64, 6.13, 4.04], [9.85, 4.88, 8.93], [6.65, 10.94, 2.31], [10.07, 7.33, 8.09], [2.14, 9.54, 11.44], [5.41, 2.24, 1.8], [8.57, 0.03, 7.23], [2.25, 8.89, 2.81], [1.5, 2.84, 3.82], [5.06, 0.4, 5.82], [4.61, 9.08, 1.59], [9.43, 10.57, 3.34], [5.12, 6.33, 5.51], [0.48, 5.62, 7.52], [6.79, 4.4, 4.73], [10.59, 1.64, 7.99], [9.89, 10.99, 9.47], [8.98, 6.06, 3.7], [1.32, 11.48, 8.33], [7.42, 2.07, 3.7], [7.48, 6.8, 5.74], [0.46, 10.56, 4.31], [2.34, 4.42, 6.03], [4.42, 11.4, 0.8], [9.74, 10.44, 0.55], [7.44, 11.27, 4.93], [0.51, 1.24, 5.65], [3.16, 2.23, 0.48], [1.98, 0.03, 2.18], [9.26, 6.63, 1.06], [4.74, 5.9, 10.31], [6.54, 1.78, 7.45], [8.23, 9.05, 8.84], [6.67, 4.96, 7.34], [7.54, 3.8, 9.67], [10.43, 1.67, 11.14], [7.18, 11.24, 11.3], [5.72, 9.11, 10.49], [2.39, 7.1, 10.51], [8.29, 1.37, 9.51], [8.75, 1.29, 1.5], [5.89, 7.26, 8.34], [3.06, 9.16, 8.89], [2.89, 10.58, 6.43], [9.28, 4.26, 0.11], [6.37, 9.39, 6.62], [0.79, 3.31, 0.94], [6.02, 10.93, 8.47], [9.49, 8.26, 5.13], [4.05, 8.72, 4.73], [2.92, 4.33, 2.15], [10.2, 8.29, 10.61], [0.41, 7.79, 4.35], [11.22, 1.29, 2.55], [6.99, 4.56, 2.05], [11.21, 9.68, 7.27], [9.92, 3.79, 2.55], [10.74, 8.58, 2.19], [2.88, 5.41, 8.5], [2.55, 4.57, 11.01], [7.78, 6.09, 10.11], [7.61, 8.74, 0.95], [1.96, 8.16, 6.39], [2.88, 1.63, 6.86]], "Si": [[3.48, 0.49, 5.91], [2.39, 3.63, 0.8], [9.39, 0.7, 8.44], [9.02, 6.72, 5.19], [8.79, 4.78, 10.16], [6.45, 5.48, 5.85], [2.13, 8.62, 10.11], [3.14, 5.72, 10.08], [10.41, 5.81, 7.69], [4.6, 1.51, 0.59], [1.8, 4.67, 7.53]], "Ta": [[2.31, 7.87, 4.5], [10.71, 9.21, 3.97], [10.25, 9.05, 8.8], [1.7, 9.66, 7.56], [1.15, 0.85, 3.82], [2.75, 4.16, 4.12], [2.93, 10.07, 1.55], [10.65, 2.51, 1.29], [6.38, 2.32, 9.22], [6.15, 3.29, 3.25], [6.69, 11.48, 6.69], [9.49, 8.52, 0.77], [6.19, 5.51, 9.13], [7.98, 0.23, 3.21], [6.41, 9.07, 8.73], [5.79, 8.17, 5.17], [0.98, 1.56, 7.44], [8.78, 5.15, 2.05], [6.1, 9.86, 0.72], [8.94, 0.39, 11.28]]}}, "density": {"method": "The volume that VASP's r²SCAN+rVV10 gave after the learned potential's quench.", "known_error": "It was 4% from the measured density (root mean square) in 45 oxide glasses and dense films.", "g_per_cm3": 5.53}, "thermal_conductivity": {"method": "Calculated by the harmonic theory of Allen and Feldman, in r²SCAN+rVV10 without spin, by our plane-wave PAW DFT code. That relaxed the cell's atoms again at its volume, to 0.003 eV/Å, and found its force constants by perturbation theory, at 500 eV and Γ. They were interpolated to 4×4×4 wavevectors, with the long-ranged forces of the Born charges. A mode's diffusivity sums its couplings to the others by the heat flux, and we gave that sum's delta function a Gaussian's standard deviation of 1.2 meV, which is four spacings of the lower half of the modes. The modes have Bose–Einstein statistics, and the structure is frozen at every temperature. Anharmonicity, the long free paths of sound waves, any electrons' heat and a film's interfaces are left out.", "known_error": "It usually reads low, and it failed its check on films. For about 55 bulk oxide glasses at room temperature, it gave a median 0.8 of the measured value, and 0.65 to 1.1 for eight in ten. About a quarter of those were measured as diffusivities, which we multiplied by our own heat capacities. For 19 oxide and nitride films the median was 0.8 too, but that range was 0.5 to 1.6, and it predicted the changes between one laboratory's films no better than assuming none. In–Zn and In–Ga–Zn oxides read 0.45 to 0.75, and no oxide of Hf or Zr could be checked. Other temperatures are nearly unchecked, and the cold values can be much lower still, as Si₃N₄'s was at 100 K.", "at_300_k_w_per_m_k": 0.641, "along_x_y_and_z_at_300_k_w_per_m_k": [0.641, 0.627, 0.655], "by_temperature_w_per_m_k": {"100 K": 0.363, "150 K": 0.471, "200 K": 0.545, "250 K": 0.599, "300 K": 0.641, "400 K": 0.7, "500 K": 0.738, "600 K": 0.762}}, "dielectric_response": {"method": "Perturbation theory in r²SCAN+rVV10 by our DFT code, on a shifted 2×2×2 mesh, with the ions' part from the harmonic modes at Γ. One soft mode can dominate that part in a cell.", "known_error": "These weren't themselves checked against measurements. In 356 oxide cells both constants were a median 2% above those of a method in VASP, whose static constant erred by about 25% against measured oxides. That one was 1.6 to 1.8 times too high for five of nine films with much La or Zr, and only 0.4 to 0.6 of the four highest measured constants, those of Nb₂O₅, SrTa₂O₆, LaLuO₃ and a bismuth borate.", "electronic_dielectric_constant": 3.38, "static_dielectric_constant": 11.6, "mean_born_charges_e": {"O": -2.2, "Si": 3.77, "Ta": 5.85}}, "run_times": ["r²SCAN+rVV10 relaxation, perturbation theory with a field and Allen–Feldman sums in our DFT code (103 atoms): 613 s on 16 vCPUs (AMD EPYC)."]}